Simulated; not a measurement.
{"formula": "Ba3GeO5", "space_group": "I4/mcm", "property": "dielectric response", "method": {"name": "r²SCAN perturbation theory, at 0 K", "program": "dft", "known_error": "In our tests against measurements, in r²SCAN, electronic permittivities of main-group and closed-shell compounds were typically 4% too high (65 crystals)."}, "notes": ["The indices and the reflectance, at normal incidence, hold well below the gap and above the vibrations, and the polarisability is by Clausius and Mossotti's relation. A single permittivity is a mean over directions, and the single index and the reflectance follow from the mean electronic permittivity. The principal indices are listed lowest first, and the birefringence is their spread.", "Tensors have x along a and y in the plane of a and b, and a Born tensor is that of the atom at its site's listed position, with a row for each direction of the field. An element's sites are numbered in the structure's order.", "The listed frequencies are harmonic, at Γ and transverse, with each degenerate set given once, and a negative one is imaginary. Stability away from Γ wasn't calculated.", "The remaining notes are on the crystal's structure and ground state.", "The gap in r²SCAN is typically 20 to 30% too narrow, by our tests."], "structure": {"cell": {"a": 7.316, "c": 11.639}, "sites": [["Ba", "4a", 0, 0, 0.25], ["Ba", "8h", 0.1819, 0.6819, 0], ["Ge", "4b", 0, 0.5, 0.25], ["O", "4c", 0, 0, 0], ["O", "16l", 0.1348, 0.6348, 0.3424]], "relaxed_in": "r²SCAN", "starting_structure": "a calculated one from the Materials Project"}, "values": {"static_permittivity": null, "electronic_permittivity": 3.68, "ionic_permittivity": null, "refractive_index": 1.92, "principal_refractive_indices": [1.918, 1.919, 1.919], "birefringence": 0.001, "reflectance_below_the_gap": 0.099, "electronic_polarisability_Å3_per_formula_unit": 17.5, "static_permittivity_tensor": null, "electronic_permittivity_tensor": [[3.68, 0, 0], [0, 3.68, 0], [0, 0, 3.68]], "born_charges_e": [{"site": "Ba1", "mean": 2.68, "tensor": [[2.6, 0, 0], [0, 2.6, 0], [0, 0, 2.84]]}, {"site": "Ba2", "mean": 2.74, "tensor": [[2.84, -0.1, 0], [-0.1, 2.84, 0], [0, 0, 2.55]]}, {"site": "Ge", "mean": 3.0, "tensor": [[2.82, 0, 0], [0, 2.82, 0], [0, 0, 3.37]]}, {"site": "O1", "mean": -2.64, "tensor": [[-2.76, 0.2, 0], [-0.2, -2.76, 0], [0, 0, -2.39]]}, {"site": "O2", "mean": -2.13, "tensor": [[-2.08, -0.22, -0.33], [-0.22, -2.08, -0.33], [-0.35, -0.35, -2.23]]}], "infrared_active_frequencies_cm-1": [-37, 74, 106, 116, 135, 154, 163, 240, 305, 346, 366, 712, 719], "permittivity_that_each_adds": null, "other_optical_frequencies_cm-1": [43, 54, 69, 83, 94, 98, 106, 109, 121, 134, 168, 175, 182, 187, 255, 278, 338, 353, 354, 379, 701, 726, 752, 754], "highest_polar_longitudinal_frequency_cm-1": 774}, "measured": ["Measured on Ba3GeO5 (tetragonal): refractive index 1.9 (at 589 nm, least principal value).", "Measured on Ba3GeO5 (tetragonal): refractive index 1.91 (at 589 nm, greatest principal value)."], "ground_state": {"method": "r²SCAN", "program": "dft", "energy_above_hull_meV_per_atom": 0, "magnetic_order": "none"}, "notes_on_the_results": {"notes": ["The static permittivity is too unsure to count as a result. A vibration at Γ is imaginary, at 37i cm⁻¹, so in r²SCAN the crystal would distort, unless zero-point motion or heat holds it. The ions' response holds only at a minimum. Moving the atoms along the vibration at 37i cm⁻¹ would lower the space group to I4cm. From the electrons and the real vibrations alone, the static permittivity would be 21.0 in the plane of a and b and 11.6 along c, with a mean of 17.9.", "The lowest optical vibration's kinetic energy is 54% Ba and 44% O, and the highest one's 100% O.", "By site, the lowest vibration's kinetic energy is 50% Ba1 and 41% O1.", "The structure's symmetry forbids piezoelectricity."]}, "run_times": {"this_property": ["r²SCAN DFPT Γ-point phonons, permittivity and Born charges with their ground state (18 atoms, 32 k-points, 64-point k-mesh for the field's response in a reduced basis): 2.6 min on 16 vCPUs (AMD EPYC).", "r²SCAN DFPT Γ-point phonons with their ground state (18 atoms, 5×5×5 k-mesh): 4.8 min on 16 vCPUs (AMD EPYC).", "Together these used 2.0 vCPU-hours."]}}